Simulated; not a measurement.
{"formula": "ZrCoSb", "space_group": "F-43m", "property": "sound speeds, the Debye temperature, and rough estimates of the thermal conductivity", "method": {"name": "Christoffel's equation for sound, starting from the crystal as relaxed in r²SCAN+D3", "program": "dft", "run_in": "r²SCAN+D3", "by_quantity": ["Debye temperature, longitudinal speed of sound, transverse speed of sound: r²SCAN+D3, from the elastic constants"], "in_general": "The elastic constants, from strained cells in the ground state's own method, give the speeds and the Debye temperature. Cahill's model gives the conductivity of a glass, and Slack's formula a rough one for the crystal, with no scattering calculated and the anharmonicity guessed from Poisson's ratio. In our test on 51 measured crystals, with r²SCAN's elastic constants, Slack's was typically off by a factor of 2.6, either way. The ground state's own program gives the stresses. Our own scripts fit the elastic constants to them, and apply the published formulas."}, "structure": {"cell": {"a": 6.036}, "sites": [["Zr", "4a", 0, 0, 0], ["Co", "4c", 0.25, 0.25, 0.25], ["Sb", "4b", 0.5, 0.5, 0.5]], "relaxed_in": "r²SCAN+D3", "starting_structure": "a calculated one from the Open Quantum Materials Database"}, "values": {"longitudinal_sound_speed_of_a_polycrystal_in_km/s": 5.74, "shear_sound_speed_of_a_polycrystal_in_km/s": 3.3, "Debye_mean_of_the_sound_speeds_in_km/s": 3.65, "highest_sound_speed_in_any_direction_in_km/s": 6.09, "lowest_sound_speed_in_any_direction_in_km/s": 3.04, "acoustic_impedance_of_a_polycrystal_in_MRayl": 47.2, "Debye_temperature_from_the_elastic_constants_in_K": 413, "least_lattice_thermal_conductivity_at_300_K_by_Cahill's_model_in_W/(m_K)": 0.88, "lattice_thermal_conductivity_at_300_K_by_Slack's_formula_in_W/(m_K)": 37.6}, "notes_on_the_results": {"notes": ["Sound, from the elastic constants by the DFT code's r²SCAN+D3: in a polycrystal 5.74 km/s lengthwise and 3.30 in shear, from a bulk modulus of 151 GPa, a shear modulus of 89.6 GPa and a density of 8.21 g/cm³. Its acoustic impedance is 47.2 MRayl.", "The three waves' speeds in km/s are 6.09, 3.04 and 3.04 along a. Over all directions they range from 3.04 to 6.09.", "Debye temperature: 413 K, from a mean speed of 3.65 km/s, which is over the single crystal's directions and weights the slowest waves most.", "Cahill's model gives 0.88 W/(m K) at 300 K for the conductivity that its lattice would have as a glass, which is roughly the least that it could have.", "Slack's formula gives 38 W/(m K) at 300 K, for 3 atoms in the primitive cell and a Grüneisen parameter of 1.51, which is only guessed from Poisson's ratio, 0.25. No scattering of phonons was calculated."]}, "run_times": {"this_calculation": ["r²SCAN+D3 relaxation in a fixed cell for the elastic constants, 2 runs (3 atoms, 7×7×7 k-mesh): 11 s (3 steps) and 11 s (4 steps) on 4 vCPUs (Intel Xeon)."]}}